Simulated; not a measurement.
{"series": "The ions of Ru(acac)(CO)ₙ, in the gas", "what_changes": "the number of CO ligands, n", "about": "These values are gathered from the members' own records, and the series may have further members that aren't given here. A pair of members is compared in the methods that have both. The methods disagree on it if two put it in opposite orders, each by more than any stated margin, and it's otherwise too close to tell if one is within that margin. Signs are counted likewise. A percentage is null where the mean size is within the margin. Agreement between methods doesn't show that they're right.", "quantities": [{"quantity": "the vertical ionisation energy, in eV", "methods_and_checks": ["Single points in PySCF, in a triple-zeta basis with diffuse functions (quadruple zeta for CCSD(T)), on ωB97X-D3(BJ) structures, with a shared spin–orbit shift and, unless the value is vertical, zero-point energy. A member may never have been made. The check that follows covers only the members that are marked as within it. On 24 measured vertical ionisation energies of transition metals' compounds (d⁰ and d¹⁰ halides and oxides, metallocenes and two carbonyls), ωB97M-V is off by a mean of 0.22 eV (2.3%), which passes the limit of 5% that was set beforehand, as do its trends."], "members": [{"member": "Ru(acac)", "note": "The quartet of Ru(acac) lies too close to its doublet to be sure of its spin.", "ωB97M-V": 6.6, "PBE0-D3(BJ)": 6.47, "r²SCAN-D4": 6.45, "B2GP-PLYP-D3(BJ)": 6.57, "CCSD(T)": 6.59}, {"member": "Ru(acac)(CO)", "ωB97M-V": 7.53, "PBE0-D3(BJ)": 7.44, "r²SCAN-D4": 7.41, "B2GP-PLYP-D3(BJ)": 7.64}, {"member": "Ru(acac)(CO)2", "ωB97M-V": 8.36, "PBE0-D3(BJ)": 8.2, "r²SCAN-D4": 8.12, "B2GP-PLYP-D3(BJ)": 8.36}], "agreement": {"margin": 0.05, "all methods": {"on_each_member's_sign": {"agree": 3, "disagree": 0}, "on_each_pair's_order": {"agree": 3, "disagree": 0}}, "PBE0-D3(BJ) against ωB97M-V": {"on_each_member's_sign": {"agree": 3, "disagree": 0}, "on_each_pair's_order": {"agree": 3, "disagree": 0}, "mean_difference": -0.127, "mean_absolute_difference_as_percent_of_the_mean_size": 1.7, "mean_absolute_difference_in_changes_between_members_as_percent_of_their_mean_size": 4.0}, "r²SCAN-D4 against ωB97M-V": {"on_each_member's_sign": {"agree": 3, "disagree": 0}, "on_each_pair's_order": {"agree": 3, "disagree": 0}, "mean_difference": -0.17, "mean_absolute_difference_as_percent_of_the_mean_size": 2.3, "mean_absolute_difference_in_changes_between_members_as_percent_of_their_mean_size": 6.8}, "B2GP-PLYP-D3(BJ) against ωB97M-V": {"on_each_member's_sign": {"agree": 3, "disagree": 0}, "on_each_pair's_order": {"agree": 3, "disagree": 0}, "mean_difference": 0.0267, "mean_absolute_difference_as_percent_of_the_mean_size": 0.6, "mean_absolute_difference_in_changes_between_members_as_percent_of_their_mean_size": 8.0}}}, {"quantity": "the adiabatic ionisation energy, in eV", "methods_and_checks": ["Single points in PySCF, in a triple-zeta basis with diffuse functions (quadruple zeta for CCSD(T)), on ωB97X-D3(BJ) structures, with a shared spin–orbit shift and, unless the value is vertical, zero-point energy. A member may never have been made. Each ion has the lowest form that any start reached. Other isomers weren't searched for, and may lie lower. The check that follows covers only the members that are marked as within it. On 23 measured adiabatic ionisation energies of transition metals' compounds (small oxides, carbonyls, Cp compounds and three monofluorides), ωB97M-V is off by a mean of 0.22 eV (2.9%), which passes the limit of 5% that was set beforehand, as do its trends."], "members": [{"member": "Ru(acac)", "note": "The quartet of Ru(acac) lies too close to its doublet to be sure of its spin.", "ωB97M-V": 6.54, "PBE0-D3(BJ)": 6.4, "r²SCAN-D4": 6.38, "B2GP-PLYP-D3(BJ)": 6.49, "CCSD(T)": 6.52}, {"member": "Ru(acac)(CO)", "ωB97M-V": 7.11, "PBE0-D3(BJ)": 7.12, "r²SCAN-D4": 7.08, "B2GP-PLYP-D3(BJ)": 7.22}, {"member": "Ru(acac)(CO)2", "ωB97M-V": 7.49, "PBE0-D3(BJ)": 7.55, "r²SCAN-D4": 7.53, "B2GP-PLYP-D3(BJ)": 7.71}], "agreement": {"margin": 0.05, "all methods": {"on_each_member's_sign": {"agree": 3, "disagree": 0}, "on_each_pair's_order": {"agree": 3, "disagree": 0}}, "PBE0-D3(BJ) against ωB97M-V": {"on_each_member's_sign": {"agree": 3, "disagree": 0}, "on_each_pair's_order": {"agree": 3, "disagree": 0}, "mean_difference": -0.0233, "mean_absolute_difference_as_percent_of_the_mean_size": 1.0, "mean_absolute_difference_in_changes_between_members_as_percent_of_their_mean_size": 21.1}, "r²SCAN-D4 against ωB97M-V": {"on_each_member's_sign": {"agree": 3, "disagree": 0}, "on_each_pair's_order": {"agree": 3, "disagree": 0}, "mean_difference": -0.05, "mean_absolute_difference_as_percent_of_the_mean_size": 1.1, "mean_absolute_difference_in_changes_between_members_as_percent_of_their_mean_size": 21.1}, "B2GP-PLYP-D3(BJ) against ωB97M-V": {"on_each_member's_sign": {"agree": 3, "disagree": 0}, "on_each_pair's_order": {"agree": 3, "disagree": 0}, "mean_difference": 0.0933, "mean_absolute_difference_as_percent_of_the_mean_size": 1.8, "mean_absolute_difference_in_changes_between_members_as_percent_of_their_mean_size": 28.4}}}, {"quantity": "the adiabatic electron affinity, in eV", "methods_and_checks": ["Single points in PySCF, in a triple-zeta basis with diffuse functions (quadruple zeta for CCSD(T)), on ωB97X-D3(BJ) structures, with a shared spin–orbit shift and, unless the value is vertical, zero-point energy. A member may never have been made. Each ion has the lowest form that any start reached. Other isomers weren't searched for, and may lie lower. The check that follows covers only the members that are marked as within it. On 36 measured adiabatic electron affinities of transition metals' compounds (mostly oxides and carbonyls, with only two halides), ωB97M-V is off by a mean of 0.20 eV (9.8%), which passes the limit of 12% that was set beforehand, as do its trends."], "members": [{"member": "Ru(acac)", "note": "The quartet of Ru(acac) lies too close to its doublet to be sure of its spin.", "ωB97M-V": 0.54, "PBE0-D3(BJ)": 0.69, "r²SCAN-D4": 0.81, "B2GP-PLYP-D3(BJ)": 0.69, "CCSD(T)": 0.81}, {"member": "Ru(acac)(CO)", "note": "The singlet of Ru(acac)(CO)⁻ lies too close to its triplet to be sure of its spin.", "ωB97M-V": 1.11, "PBE0-D3(BJ)": 1.18, "r²SCAN-D4": 1.3, "B2GP-PLYP-D3(BJ)": 1.43}, {"member": "Ru(acac)(CO)2", "ωB97M-V": 1.74, "PBE0-D3(BJ)": 1.83, "r²SCAN-D4": 1.99, "B2GP-PLYP-D3(BJ)": 2.39}], "agreement": {"margin": 0.05, "all methods": {"on_each_member's_sign": {"agree": 3, "disagree": 0}, "on_each_pair's_order": {"agree": 3, "disagree": 0}}, "PBE0-D3(BJ) against ωB97M-V": {"on_each_member's_sign": {"agree": 3, "disagree": 0}, "on_each_pair's_order": {"agree": 3, "disagree": 0}, "mean_difference": 0.103, "mean_absolute_difference_as_percent_of_the_mean_size": 9.1, "mean_absolute_difference_in_changes_between_members_as_percent_of_their_mean_size": 6.7}, "r²SCAN-D4 against ωB97M-V": {"on_each_member's_sign": {"agree": 3, "disagree": 0}, "on_each_pair's_order": {"agree": 3, "disagree": 0}, "mean_difference": 0.237, "mean_absolute_difference_as_percent_of_the_mean_size": 20.9, "mean_absolute_difference_in_changes_between_members_as_percent_of_their_mean_size": 6.7}, "B2GP-PLYP-D3(BJ) against ωB97M-V": {"on_each_member's_sign": {"agree": 3, "disagree": 0}, "on_each_pair's_order": {"agree": 3, "disagree": 0}, "mean_difference": 0.373, "mean_absolute_difference_as_percent_of_the_mean_size": 33.0, "mean_absolute_difference_in_changes_between_members_as_percent_of_their_mean_size": 41.7}}}, {"quantity": "the peak of the total cross section for ionisation by electrons, in Å²", "methods_and_checks": ["The binary-encounter-Bethe (BEB) model, on PySCF's Hartree–Fock orbitals with its threshold moved to DFT's ionisation energy, or on G₀W₀'s levels from ωB97X-D3(BJ). Both have core potentials beyond Ne. On 1 measured peak cross section of a transition metal's compound, BEB on Hartree–Fock's levels is off by 0.30 Å² (2.0%), but that is too few to judge."], "members": [{"member": "Ru(acac)", "note": "The quartet of Ru(acac) lies too close to its doublet to be sure of its spin.", "BEB on Hartree–Fock's levels": 20.9, "BEB on G₀W₀'s levels": 25.3}, {"member": "Ru(acac)(CO)", "BEB on Hartree–Fock's levels": 22.2, "BEB on G₀W₀'s levels": 26.2}, {"member": "Ru(acac)(CO)2", "BEB on Hartree–Fock's levels": 23.5, "BEB on G₀W₀'s levels": 28.0}], "agreement": {"BEB on G₀W₀'s levels against BEB on Hartree–Fock's levels": {"on_each_member's_sign": {"agree": 3, "disagree": 0}, "on_each_pair's_order": {"agree": 3, "disagree": 0}, "mean_difference": 4.3, "mean_absolute_difference_as_percent_of_the_mean_size": 19.4, "mean_absolute_difference_in_changes_between_members_as_percent_of_their_mean_size": 19.2}}}, {"quantity": "the mean static electronic polarisability, in Å³", "methods_and_checks": ["ωB97M-V without its VV10 term, in PySCF, with all electrons in x2c-TZVPPall and diffuse functions. The polarisability is the electronic part alone, from the dipole in small static fields. The check that follows covers only the members that are marked as within it. On 16 measured polarisabilities (of hydrides, halides, three metallocenes and OsO4), ωB97M-V is off by a mean of 0.31 Å³ (3.6%), which passes the limit of 6% that was set beforehand, as do its trends."], "members": [{"member": "Ru(acac)", "note": "The quartet of Ru(acac) lies too close to its doublet to be sure of its spin.", "ωB97M-V": 16.8}, {"member": "Ru(acac)(CO)", "ωB97M-V": 18.6}, {"member": "Ru(acac)(CO)2", "ωB97M-V": 20.5}]}]}